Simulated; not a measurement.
{"formula": "Mg2Co2Si", "space_group": "P4/mbm", "property": "electric field gradients and quadrupole couplings", "method": {"name": "r²SCAN", "program": "dft", "known_error": "In our tests on 74 crystals, none a known magnet or with a U, 83 quadrupole couplings lay typically 10% from the measured ones, but small ones can be far off, and in four salts with nearly degenerate d orbitals Fe's Mössbauer splittings were mostly 1.6 to 3 times too large."}, "notes": ["The gradients are for atoms at rest. Vzz is the tensor's principal value of largest size. A coupling is the size of eQVzz/h, for the isotope's tabulated quadrupole moment Q (Stone, IAEA, INDC(NDS)-0833, 2021).", "The gradients are those of the magnetic state, whose order, uneven filling of the orbitals or slight distortion can give a site a gradient or an asymmetry that the structure's symmetry forbids. Where it makes a site's atoms differ, the largest is given. An NQR line leaves out the hyperfine field of that order, which would split it.", "The remaining notes are on the crystal's structure and ground state.", "r²SCAN puts the magnetic metals Cr, Fe and Co too low in energy beside many of their compounds, so one that has been made can seem unstable, most of all where that element is among its competing phases.", "r²SCAN can give a metal moments that are too large, or that the real one lacks, and can choose the wrong order."], "caution": "Some of these results are doubtful; see the notes after them.", "structure": {"cell": {"a": 5.79, "c": 4.258}, "sites": [["Mg", "4g", 0.1708, 0.6708, 0], ["Co", "4h", 0.3624, 0.8624, 0.5], ["Si", "2b", 0, 0, 0.5]], "relaxed_in": "r²SCAN", "starting_structure": "a calculated one from the Alexandria database"}, "values": {"sites": {"Mg": {"Vzz_1e21_V_per_m2": 1.91, "asymmetry": 0.19, "isotope": "25Mg", "quadrupole_coupling_size_MHz": 9.18, "highest_NQR_line_MHz": 2.73}, "Co": {"Vzz_1e21_V_per_m2": 5.3, "asymmetry": 0.44, "Vzz_axis": "at right angles to c (towards a neighbouring Co)", "isotope": "59Co", "quadrupole_coupling_size_MHz": 53.8, "highest_NQR_line_MHz": 11.3}, "Si": {"Vzz_1e21_V_per_m2": 5.98, "asymmetry": 0.0}}}, "ground_state": {"method": "r²SCAN", "program": "dft", "energy_above_hull_meV_per_atom": 101, "magnetic_order": "antiferromagnetic"}, "notes_on_the_results": {"notes": ["By Löwdin's projections, Co's d orbitals hold 8.11 electrons, and dxy + dx²−y² − (dxz + dyz)/2 − dz² is +0.22, with z along the axis of Vzz. These counts move charge from anions to cations, so they compare only between sites with like neighbours, and to about 0.03 electron. A positive imbalance makes Vzz more positive, but uneven p orbitals, which aren't counted, often outweigh it.", "At Mg and Si, a coarser mesh of k-points may change the gradient by up to a quarter, or by 0.04 × 10²¹ V/m² where it is small."]}, "run_times": {"this_property": ["r²SCAN single point with electric field gradients, 2 runs (20 atoms, spin-polarised): 22 s (288 k-points) and 43 s (640 k-points) on 16 vCPUs (AMD EPYC).", "r²SCAN single point (20 atoms, 288 k-points, spin-polarised): 35 s on 16 vCPUs (AMD EPYC).", "Together these used 27 vCPU-minutes."]}}